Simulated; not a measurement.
{"formula": "AgScCr2O8", "space_group": "I-4m2", "property": "Seebeck coefficient against doping and temperature", "of": {"carriers": "holes"}, "method": {"name": "Boltzmann equation at a constant relaxation time, on r²SCAN's bands with spin–orbit coupling", "program": "The DFT code and BoltzTraP2 26.3.1", "known_error": "In our tests on 18 doped crystals with gaps under 1 eV in r²SCAN, it missed 76 measured coefficients by 24 μV/K in the median, and nine in ten by under 100."}, "notes": ["BoltzTraP2 interpolated the bands from 52 k-points that symmetry leaves distinct, and misses further points near the edges by about 1 meV.", "Each mass is that of one parabolic band with as many holes and the same conductivity or Seebeck coefficient. Those are of the holes alone, and count the undoped crystal's own among them.", "The values without an axis are for grains of all orientations side by side.", "While one sign of carrier conducts, the coefficient depends on how the relaxation time changes with energy, and not on its length. The second set of values has scattering in proportion to the density of states, which in doped crystals missed measurements by more, nearly always falling short, and sometimes had the wrong sign.", "The highest power factor is sought among the dopings of 10¹⁷ to 10²¹ per cm³ that give the coefficient the carriers' own sign, and leave the Fermi level within 0.5 eV of the gap.", "Doping only moves the Fermi level in the static crystal's bands, which is crude at 10²¹ per cm³. Phonon drag and polarons are left out, and whether the crystal can be so doped or so heated isn't calculated."], "caution": "Some of these results are doubtful; see the notes after them.", "structure": {"cell": {"a": 6.974, "c": 6.085}, "sites": [["Ag", "2a", 0, 0, 0], ["Sc", "2c", 0, 0.5, 0.25], ["Cr", "2b", 0, 0, 0.5], ["Cr", "2d", 0, 0.5, 0.75], ["O", "8i", 0.1965, 0, 0.6505], ["O", "8i", 0.3209, 0, 0.0729]], "relaxed_in": "r²SCAN", "starting_structure": "a calculated one from the Alexandria database"}, "values": {"net_doping_per_cm3": [1e+18, 1e+19, 1e+20, 1e+21], "seebeck_coefficient_microvolt_per_K": {"300 K": [614, 417, 226, 79], "600 K": [650, 510, 315, 132], "900 K": [-255, 251, 353, 163]}, "seebeck_coefficient_with_scattering_by_density_of_states_microvolt_per_K": {"300 K": [548, 351, 163, 17], "600 K": [496, 442, 248, 65], "900 K": [-399, -32, 288, 106]}, "seebeck_coefficient_by_axis_microvolt_per_K": {"a": {"300 K": [614, 417, 226, 77], "600 K": [646, 509, 313, 131], "900 K": [-269, 237, 352, 162]}, "c": {"300 K": [614, 417, 227, 82], "600 K": [658, 512, 317, 135], "900 K": [-225, 277, 355, 165]}}, "conductivity_over_relaxation_time_1e18_per_ohm_m_s": {"300 K": [0.0093, 0.092, 0.89, 6.5], "600 K": [0.0064, 0.061, 0.59, 4.6], "900 K": [0.054, 0.057, 0.39, 3.2]}, "conductivity_over_relaxation_time_by_axis_1e18_per_ohm_m_s": {"a": {"300 K": [0.0091, 0.09, 0.87, 6.3], "600 K": [0.0062, 0.059, 0.57, 4.5], "900 K": [0.054, 0.056, 0.38, 3.1]}, "c": {"300 K": [0.0096, 0.096, 0.92, 6.8], "600 K": [0.0067, 0.064, 0.62, 4.9], "900 K": [0.053, 0.059, 0.41, 3.4]}}, "undoped_seebeck_coefficient_microvolt_per_K": {"600 K": -367, "900 K": -313}, "undoped_seebeck_coefficient_with_scattering_by_density_of_states_microvolt_per_K": {"600 K": -582, "900 K": -418}, "undoped_seebeck_coefficient_by_axis_microvolt_per_K": {"a": {"600 K": -384, "900 K": -325}, "c": {"600 K": -331, "900 K": -287}}, "undoped_conductivity_over_relaxation_time_1e18_per_ohm_m_s": {"600 K": 0.0026, "900 K": 0.058}, "undoped_conductivity_over_relaxation_time_by_axis_1e18_per_ohm_m_s": {"a": {"600 K": 0.0027, "900 K": 0.058}, "c": {"600 K": 0.0026, "900 K": 0.056}}, "undoped_carriers_of_each_sign_per_cm3": {"600 K": 1.1e+17, "900 K": 3.3e+18}, "fermi_level_below_the_valence_band_top_eV": {"300 K": [-0.12, -0.06, 0.0, 0.11], "600 K": [-0.31, -0.19, -0.07, 0.07], "900 K": [-0.43, -0.35, -0.18, 0.02]}, "conductivity_mass_in_electron_masses": {"300 K": [3.0, 3.1, 3.2, 4.3], "600 K": [4.6, 4.6, 4.8, 6.1], "900 K": [7.1, 7.1, 7.3, 8.8]}, "seebeck_mass_in_electron_masses": {"300 K": [2.6, 2.6, 2.6, 2.7], "600 K": [2.7, 2.7, 2.7, 2.6], "900 K": [2.5, 2.5, 2.5, 2.3]}, "highest_power_factor_over_relaxation_time_1e10_W_per_m_K2_s": {"300 K": 5.3, "600 K": 8.9, "900 K": 8.9}, "doping_at_that_power_factor_per_cm3": {"300 K": 3e+20, "600 K": 5e+20, "900 K": 7e+20}, "seebeck_coefficient_at_that_power_factor_microvolt_per_K": {"300 K": 148, "600 K": 181, "900 K": 192}, "gap_of_these_bands_eV": 0.79}, "ground_state": {"method": "r²SCAN", "program": "dft", "energy_above_hull_meV_per_atom": 35, "magnetic_order": "none"}, "notes_on_the_results": {"notes": ["The undoped crystal's own electrons and holes change the coefficient by 10 μV/K or more up to 10¹⁸ per cm³ at 600 K and up to 10¹⁹ at 900 K, and the second set's often at heavier doping and lower temperature too. Those values, of which some even have their sign reversed, hang on the gap, and on giving electrons and holes the same relaxation time. r²SCAN usually makes a gap too narrow. HSE06 gives these bands a gap of 1.73 eV.", "The bands have a gap of 0.79 eV, against a gap of 0.82 eV without spin–orbit coupling.", "Within 0.3 eV of their top, the valence bands have maxima at Γ (one valley).", "The undoped values hang on the gap, and the coefficient above all on the assumption that electrons and holes have the same relaxation time. At 300 K the gap is too wide for the sums to give them.", "The remaining notes are on the crystal's structure and ground state.", "At its size, the gap in r²SCAN is typically 20 to 40% too narrow, by our tests, and can be under half the real one."]}, "run_times": {"this_property": ["r²SCAN+SOC single point with band energies, 2 runs (12 atoms, 5×5×5 k-mesh, bands at 36 k-points): 13 s each on 16 vCPUs (AMD EPYC).", "BoltzTraP2, band interpolation and Boltzmann transport (12 atoms, 18 bands, 52 irreducible k-points): 9 s on 4 vCPUs (AMD EPYC).", "BoltzTraP2, band interpolation and search for valleys (12 atoms, 18 bands, 52 irreducible k-points): 3 s on 4 vCPUs (AMD EPYC).", "Together these used 7.7 vCPU-minutes."]}}